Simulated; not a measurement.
{"formula": "Cr2Pt9Ag", "space_group": "P4/mmm", "property": "orbital make-up of the electronic states", "method": {"name": "r²SCAN, with Löwdin's projections of the states", "program": "our DFT code", "known_error": "In our tests on 61 crystals, our DFT code and VASP agreed within 0.05 eV on a centre and 1 point on a share nine times in ten, but another choice of orbitals often changes a share by 10 to 60% of itself, and typically moves a centre by 0.1 eV, or by 0.3 for an early metal's d and 0.7 for a metal's p."}, "notes": ["Our DFT code projects the states on free atoms' orbitals, made orthogonal by Löwdin's method, and our own script averages over energy, so counts and shares are approximate.", "A shell's centre is the mean energy of the middle 80% of its filled states, over all its element's atoms, and its marks are the means around their 10% and 90% points. Its count includes its share of the bonds, so a formally empty shell has one too.", "Energies are from the Fermi level, and states are counted down to −12 eV, or −17 for Cr 3d. A shell may have gaps between its marks, so its centre is a mean and needn't be a level. Weight in a distant band can pull a mark far out, and the centre too.", "Densities of states are of both spins, and are converged to about 5%, except beside narrow peaks and in dips. Those at the Fermi level are averaged over about 0.1 eV, so beside a steep edge they take in its tail.", "The rest of the states lies in shells that aren't named, such as most elements' outer s, or in no orbital, as between the atoms. Most metals' empty p shells aren't projected on, so their neighbours' counts and shares take in part of that weight.", "These states are calculated without spin–orbit coupling, which would split Pt 5d.", "The remaining notes are on the crystal's structure and ground state.", "r²SCAN puts the magnetic metals Cr, Fe and Co too low in energy beside many of their compounds, so one that has been made can seem unstable, most of all where that element is among its competing phases.", "r²SCAN can give a metal moments that are too large, or that the real one lacks, and can choose the wrong order."], "structure": {"cell": {"a": 3.928, "c": 11.76}, "sites": [["Cr", "2g", 0, 0, 0.3337], ["Pt", "1c", 0.5, 0.5, 0], ["Pt", "2e", 0, 0.5, 0.5], ["Pt", "2h", 0.5, 0.5, 0.3362], ["Pt", "4i", 0, 0.5, 0.1734], ["Ag", "1a", 0, 0, 0]], "relaxed_in": "r²SCAN", "starting_structure": "a calculated one from the Alexandria database"}, "values": {"filled_shells": {"Cr 3d": {"electrons_per_atom": 4.9, "centre_eV": -2.21, "lower_mark_eV": -5.3, "upper_mark_eV": -0.3}, "Pt 5d": {"electrons_per_atom": 9.0, "centre_eV": -3.46, "lower_mark_eV": -6.0, "upper_mark_eV": -0.9}, "Ag 4d": {"electrons_per_atom": 9.8, "centre_eV": -4.48, "lower_mark_eV": -6.2, "upper_mark_eV": -1.9}}, "states_at_the_fermi_level_per_eV_per_atom": 1.14, "mean_states_per_eV_per_atom_in_ranges_from_the_fermi_level": {"−1.5 to 0 eV": 1.09, "−0.3 to 0 eV": 1.12, "0 to 0.3 eV": 0.99, "0 to 1.5 eV": 0.5}, "shares_at_the_fermi_level_percent": {"Pt 5d": 72, "Cr 3d": 19, "Ag 4d": 1, "the rest": 8}, "states_at_the_fermi_level_per_eV_per_atom_of_its_element": {"Cr 3d": 1.32, "Pt 5d": 1.09, "Ag 4d": 0.16}}, "ground_state": {"method": "r²SCAN", "program": "our DFT code", "energy_above_hull_meV_per_atom": 17, "magnetic_order": "antiferromagnetic"}, "notes_on_the_results": {"notes": ["Within 1.5 eV of the Fermi level the density of states, per eV and atom and averaged over about 0.1 eV, is highest (1.31) at −1.40 eV. Within 1.5 eV of the Fermi level it is lowest (0.13) at the upper end of that range."]}, "run_times": {"this_property": ["Our DFT code, r²SCAN single point with density of states (24 atoms, 147 k-points, 864-point k-mesh for the density of states, spin-polarised): 94 s on 16 vCPUs (AMD EPYC)."]}}